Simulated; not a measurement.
{"formula": "Ta3Ru5B2", "space_group": "P4/mbm", "property": "surface energy and work function", "of": {"face": "(2 1 0)", "terminations": ["Ru2B2, with Ru at 0.24 Å beneath it as cut", "Ta, with Ta at 0.62 Å and TaRu3 at 0.74 Å beneath it as cut"]}, "method": {"name": "r²SCAN on a slab", "program": "dft", "known_error": "In our r²SCAN tests, work functions were 0.2 eV too low on average and up to 0.7 (37 faces of 16 crystals), and five elements' mean surface energies within 21% of measurement; compounds' are untested."}, "notes": ["The surface stress is rough: in our test on one face of a metal, it went from 0.8 to 1.9 N/m with the mesh and the thickness.", "The slab's two sides differ, so its energy and stress are their means, and any pair of numbers is in the order of the terminations.", "The slab is bare and stoichiometric. A learned potential (PET-OMat) chose its cut and starting positions, from which r²SCAN relaxed it, with its middle held. A reconstruction may have been missed, and no other thickness was tried.", "The values leave out spin–orbit coupling."], "caution": "Some of these results are doubtful; see the notes after them.", "values": {"mean_surface_energy_J_per_m2": 3.25, "work_function_eV": [4.63, 4.61], "mean_tensile_surface_stress_averaged_over_directions_N_per_m": 2.1, "outer_atoms_move_out_from_slab_middle_A": [{"Ru": -0.2, "B": {"least": -0.38, "greatest": -0.28}}, {"Ta": -0.28}]}, "structure": {"cell": {"a": 9.395, "c": 2.994}, "sites": [["Ta", "2a", 0, 0, 0], ["Ta", "4g", 0.1763, 0.6763, 0], ["Ru", "2c", 0, 0.5, 0.5], ["Ru", "8j", 0.0712, 0.2182, 0.5], ["B", "4g", 0.3787, 0.8787, 0]], "relaxed_in": "r²SCAN", "starting_structure": "a calculated one from the Materials Project", "slab": {"atoms": 60, "thickness_A": 12.6, "surface_cell": {"a": 2.99, "b": 21.01, "gamma": 90.0}}}, "ground_state": {"method": "r²SCAN", "program": "dft", "energy_above_hull_meV_per_atom": 0, "magnetic_order": "none"}, "notes_on_the_results": {"notes": ["The final run, on a finer mesh than the relaxation's, leaves forces of up to 0.18 eV/Å, so the moves are rough.", "The cut breaks 31.8 Ta–Ru (2.62 to 2.94 Å), 12.7 Ru–Ru (2.73 to 3.05 Å), 9.5 Ta–B (2.69 to 2.84 Å), 6.4 Ru–B (2.18 to 2.20 Å) and 6.4 Ta–Ta (3.46 Å) bonds per nm², for the two new faces together.", "Another cut of this face gives 3.22 J/m², as the mean of its two sides."]}, "run_times": {"this_property": ["The learned potential PET-OMat, first guess at the structure, which DFT may not use (20 atoms): 11 s on 4 vCPUs (Intel Xeon).", "The learned potential PET-OMat, screening and relaxations of candidate slabs, 3 runs (at most 112 atoms): from 34 s (1 face) to 2.7 min (9 faces) on 16 vCPUs (AMD EPYC), summing to 4.5 min.", "r²SCAN relaxation in a fixed cell, 2 runs (cell with vacuum): 7 s (40 atoms, 52 k-points, 6 steps) and 9 s (60 atoms, 26 k-points, 7 steps) on one H100 GPU.", "r²SCAN relaxation in a fixed cell, 3 runs (cell with vacuum): from 75 s (80 atoms, 21 k-points, 6 steps) to 4.9 min (60 atoms, 26 k-points, 6 steps) on 16 vCPUs, summing to 7.4 min.", "r²SCAN single point (40 atoms, 114 k-points, cell with vacuum): 4.5 min on 4 vCPUs (Intel Xeon 6975P-C).", "r²SCAN single point, 4 runs: from 24 s (20 atoms, 950 k-points) to 2.8 min (60 atoms, 57 k-points, cell with vacuum) on 16 vCPUs, summing to 6.8 min.", "r²SCAN single point (80 atoms, 50 k-points, cell with vacuum): 7 s on one H100 GPU.", "r²SCAN single point, 3 runs: from 1.7 min (20 atoms, 798 k-points) to 4.3 min (40 atoms, 500 k-points) on 4 vCPUs (Intel Xeon), summing to 8.3 min.", "Together these used 5.9 vCPU-hours and 22 s of an H100.", "These runs were for 5 cuts of its faces together."]}}